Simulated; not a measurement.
{"formula": "Pd3Al2", "space_group": "I4/mmm", "property": "optical response and colour of a metal", "method": {"name": "r²SCAN", "program": "dft", "known_error": "In our tests on 21 metals, its reflectance near 633 nm missed the measured one by 4 percentage points in the median, but by 19 to 28 in copper, TiN and AuAl₂, and in an earlier test by 38 in VN."}, "notes": ["The spectrum is that of independent particles, without local fields or spin–orbit coupling. The free electrons' damping isn't calculated, but taken as 0.1 eV. The transitions between bands are smeared by 0.1 eV, and their lifetimes, which would smooth peaks and dips, are left out.", "A reflectance is a flat surface's at normal incidence, and the colour is that of its mirror reflection in daylight. They and ε are means over polarisations. The film is free-standing and has that mean ε, and the sunlight is AM1.5G. The sphere is far smaller than the wavelength, and a value for a range is a mean over photon energy.", "The lowest plasmon is taken as the first energy at which ε₁ rises through zero with an ε₂ under 2, or under 5 if that zero is sharp. The strongest peak of energy loss can lie far higher. Over 8 eV ε₁ often grazes zero, so the plasmon can be many eV wide, and another zero could have counted. Its energy hasn't been tested against measurement."], "structure": {"cell": {"a": 3.049, "c": 15.38}, "sites": [["Pd", "2a", 0, 0, 0], ["Pd", "4e", 0, 0, 0.1886], ["Al", "4e", 0, 0, 0.3977]], "relaxed_in": "r²SCAN", "starting_structure": "a calculated one from the Alexandria database"}, "values": {"unscreened_plasma_energy_of_free_electrons_eV": 7.08, "least_unscreened_plasma_energy_over_polarisations_eV": 5.67, "polarisation_of_plasmon_and_onset": "across c", "lowest_plasmon_eV": 17.5, "interband_onset_eV": null, "reflectance_percent": {"450 nm": 38, "550 nm": 61, "633 nm": 73, "650 nm": 75}, "permittivity_at_633_nm": {"ε1": -10, "ε2": 7.1}, "interband_ε2": {"0.5 eV": 56, "0.75 eV": 20, "1 eV": 18, "1.25 eV": 13, "1.5 eV": 9.7, "2 eV": 6.3, "3 eV": 5.9, "5 eV": 5.6}, "plasmonic_quality_−ε1/ε2_at_633_nm": 1.4, "colour_CIELAB": {"L*": 83, "a*": 2, "b*": 22, "C*": 22}, "sunlight_absorbed_by_an_opaque_piece_percent": 28, "daylight_through_a_10_nm_film_percent": 50, "width_of_hyperbolic_range_eV": 0.0, "absorption_of_a_small_sphere_in_water_um2_per_um3": {"400 to 700 nm": 35, "700 to 1350 nm": 3.0}, "mean_interband_ε2_from_800_to_2500_nm": 19}, "ground_state": {"method": "r²SCAN", "program": "dft", "energy_above_hull_meV_per_atom": 18, "magnetic_order": "none"}, "notes_on_the_results": {"notes": ["The free electrons' plasma energy is 7.08 eV (7.7 across c and 5.7 along c). The plasmon is given for light polarised across c, where the crystal conducts best. That polarisation's ε₁ first rises through zero at 3.17 eV, but with an ε₂ of 5.8 that is too damped to count as a plasmon. The lowest zero that is sharp, or has little loss, is the plasmon at 17.50 eV.", "Up to 8 eV, the mean ε₂ of the transitions between bands has a local peak of 8.0 at 4.0 eV. For light polarised across c, the ε₂ of the transitions between bands is already over 1 at 0.3 eV, the lowest energy that is looked at, so no onset is given. A clear window, in which it stays under 1 just above the plasmon, is looked for only where the plasmon lies under 5 eV.", "At 633 nm, depending on the polarisation, it reflects 74% across c and 70% along c, a contrast of 4 points.", "Between 0.5 and 5 eV, a small sphere of it in water absorbs with its most prominent peak at 2.52 eV, where its cross-section for each volume is 47 μm² per μm³ and ε is −3.3 + 5.7i for the polarisation that absorbs most. By 5 eV that cross-section has risen further, to 65. The sphere's plasmon needs ε₁ near −3.5 and a small ε₂.", "From 2.72 eV to 3.16 eV, ε₁ is negative for one polarisation and positive for another, and that is the widest of several such stretches. But to count as hyperbolic it has to be larger in size than ε₂ in both, and no such range is 0.05 eV wide. Within that stretch it comes nearest at 2.93 eV, where ε is −1.0 + 5.8i across c and 1.2 + 6.7i along c."]}, "run_times": {"this_property": ["r²SCAN single point with independent-particle optics (5 atoms, 800 k-points, 38 empty bands): 7.4 min on 4 vCPUs (AMD EPYC)."]}}